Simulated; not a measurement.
{"formula": "Ca3(BO3)2", "space_group": "R-3c", "property": "infrared spectrum", "method": {"name": "r²SCAN, from the harmonic vibrations at Γ and the Born charges", "program": "dft", "known_error": "In our tests of r²SCAN on 200 measured infrared and Raman lines of 41 crystals, half of the frequencies were within 1.6% and nine in ten within 7%, soft ones worst, but no intensity was compared with a measurement."}, "notes": ["By symmetry, the optical modes are 5A1g + 11Eg, seen in Raman spectra alone; 5A2u + 10Eu, seen in infrared spectra alone; and 5A1u + 6A2g, seen in neither.", "The lines are at their harmonic, transverse frequencies. Stability away from Γ wasn't calculated. Intensities are areas, averaged over directions and for a mole of the formula as it's written. A relative one has the largest as 100, and is null where symmetry forbids the line. Brackets give the direction of the field that is absorbed. Only the main shares of the kinetic energy are given. A line with no motion named may still stretch bonds.", "The remaining notes are on the crystal's structure and ground state.", "The gap in r²SCAN is typically 20 to 30% too narrow, by our tests."], "caution": "The crystal's structure or ground state is in some doubt; see the notes after the results.", "structure": {"cell": {"a": 8.624, "c": 11.773}, "sites": [["Ca", "18e", 0.3586, 0, 0.25], ["B", "12c", 0, 0, 0.1174], ["O", "36f", 0.0129, 0.1663, 0.385]], "relaxed_in": "r²SCAN", "starting_structure": "a measured one from the Crystallography Open Database"}, "values": {"infrared_active_lines": 15, "strongest_line_cm-1": 1234, "its_intensity_km_per_mol": 3225, "total_intensity_km_per_mol": 7956, "highest_polar_longitudinal_frequency_cm-1": 1370, "lines": [{"frequency_cm-1": 78, "symmetry": "Eg", "relative_intensity": null, "raman_active": true, "kinetic_energy": "Ca 64%, O 34%"}, {"frequency_cm-1": 136, "symmetry": "Eu (⊥ c)", "relative_intensity": 2, "raman_active": false, "kinetic_energy": "Ca 74%, O 26%"}, {"frequency_cm-1": 154, "symmetry": "A2u (∥ c)", "relative_intensity": 15, "raman_active": false, "kinetic_energy": "Ca 62%, O 30%"}, {"frequency_cm-1": 163, "symmetry": "Eg", "relative_intensity": null, "raman_active": true, "kinetic_energy": "O 85%"}, {"frequency_cm-1": 194, "symmetry": "A2g", "relative_intensity": null, "raman_active": false, "kinetic_energy": "Ca 99%"}, {"frequency_cm-1": 195, "symmetry": "A1g", "relative_intensity": null, "raman_active": true, "kinetic_energy": "Ca 89%"}, {"frequency_cm-1": 209, "symmetry": "A1u", "relative_intensity": null, "raman_active": false, "kinetic_energy": "O 78%, B 22%", "motion": "shifts BO₃ groups"}, {"frequency_cm-1": 216, "symmetry": "Eg", "relative_intensity": null, "raman_active": true, "kinetic_energy": "O 56%, Ca 40%"}, {"frequency_cm-1": 228, "symmetry": "Eu (⊥ c)", "relative_intensity": 0, "raman_active": false, "kinetic_energy": "Ca 71%, O 27%"}, {"frequency_cm-1": 233, "symmetry": "A2u (∥ c)", "relative_intensity": 4, "raman_active": false, "kinetic_energy": "Ca 50%, O 48%"}, {"frequency_cm-1": 251, "symmetry": "Eg", "relative_intensity": null, "raman_active": true, "kinetic_energy": "Ca 59%, O 37%"}, {"frequency_cm-1": 256, "symmetry": "A2g", "relative_intensity": null, "raman_active": false, "kinetic_energy": "O 76%, B 18%", "motion": "shifts BO₃ groups"}, {"frequency_cm-1": 268, "symmetry": "A1g", "relative_intensity": null, "raman_active": true, "kinetic_energy": "O 86%", "motion": "shifts BO₃ groups"}, {"frequency_cm-1": 270, "symmetry": "A2u (∥ c)", "relative_intensity": 1, "raman_active": false, "kinetic_energy": "O 62%, Ca 37%", "motion": "turns BO₃ groups"}, {"frequency_cm-1": 271, "symmetry": "Eu (⊥ c)", "relative_intensity": 4, "raman_active": false, "kinetic_energy": "O 75%, B 15%", "motion": "shifts BO₃ groups"}, {"frequency_cm-1": 271, "symmetry": "A2g", "relative_intensity": null, "raman_active": false, "kinetic_energy": "O 74%, Ca 23%", "motion": "turns BO₃ groups"}, {"frequency_cm-1": 277, "symmetry": "Eg", "relative_intensity": null, "raman_active": true, "kinetic_energy": "Ca 86%"}, {"frequency_cm-1": 283, "symmetry": "Eu (⊥ c)", "relative_intensity": 28, "raman_active": false, "kinetic_energy": "O 63%, Ca 32%"}, {"frequency_cm-1": 283, "symmetry": "A1u", "relative_intensity": null, "raman_active": false, "kinetic_energy": "Ca 69%, O 31%"}, {"frequency_cm-1": 303, "symmetry": "A2g", "relative_intensity": null, "raman_active": false, "kinetic_energy": "Ca 71%, O 28%"}, {"frequency_cm-1": 307, "symmetry": "A1u", "relative_intensity": null, "raman_active": false, "kinetic_energy": "O 70%, Ca 30%", "motion": "turns BO₃ groups"}, {"frequency_cm-1": 313, "symmetry": "Eu (⊥ c)", "relative_intensity": 18, "raman_active": false, "kinetic_energy": "O 52%, Ca 45%"}, {"frequency_cm-1": 317, "symmetry": "A1g", "relative_intensity": null, "raman_active": true, "kinetic_energy": "O 83%", "motion": "turns BO₃ groups"}, {"frequency_cm-1": 320, "symmetry": "Eg", "relative_intensity": null, "raman_active": true, "kinetic_energy": "O 59%, Ca 34%"}, {"frequency_cm-1": 342, "symmetry": "Eu (⊥ c)", "relative_intensity": 17, "raman_active": false, "kinetic_energy": "O 83%, Ca 16%", "motion": "turns BO₃ groups"}, {"frequency_cm-1": 343, "symmetry": "Eg", "relative_intensity": null, "raman_active": true, "kinetic_energy": "O 82%"}, {"frequency_cm-1": 605, "symmetry": "Eg", "relative_intensity": null, "raman_active": true, "kinetic_energy": "O 92%", "motion": "bends BO₃ groups"}, {"frequency_cm-1": 607, "symmetry": "Eg", "relative_intensity": null, "raman_active": true, "kinetic_energy": "O 93%", "motion": "bends BO₃ groups"}, {"frequency_cm-1": 611, "symmetry": "Eu (⊥ c)", "relative_intensity": 1, "raman_active": false, "kinetic_energy": "O 92%", "motion": "bends BO₃ groups"}, {"frequency_cm-1": 622, "symmetry": "Eu (⊥ c)", "relative_intensity": 0, "raman_active": false, "kinetic_energy": "O 94%", "motion": "bends BO₃ groups"}, {"frequency_cm-1": 695, "symmetry": "A2u (∥ c)", "relative_intensity": 14, "raman_active": false, "kinetic_energy": "B 79%, O 21%", "motion": "bends BO₃ groups"}, {"frequency_cm-1": 733, "symmetry": "A1u", "relative_intensity": null, "raman_active": false, "kinetic_energy": "B 77%, O 23%", "motion": "bends BO₃ groups"}, {"frequency_cm-1": 755, "symmetry": "A2g", "relative_intensity": null, "raman_active": false, "kinetic_energy": "B 78%, O 21%", "motion": "bends BO₃ groups"}, {"frequency_cm-1": 779, "symmetry": "A1g", "relative_intensity": null, "raman_active": true, "kinetic_energy": "B 79%, O 21%", "motion": "bends BO₃ groups"}, {"frequency_cm-1": 908, "symmetry": "A2u (∥ c)", "relative_intensity": 0, "raman_active": false, "kinetic_energy": "O 100%", "motion": "stretches B–O symmetrically"}, {"frequency_cm-1": 919, "symmetry": "A2g", "relative_intensity": null, "raman_active": false, "kinetic_energy": "O 99%", "motion": "stretches B–O symmetrically"}, {"frequency_cm-1": 932, "symmetry": "A1u", "relative_intensity": null, "raman_active": false, "kinetic_energy": "O 99%", "motion": "stretches B–O symmetrically"}, {"frequency_cm-1": 933, "symmetry": "A1g", "relative_intensity": null, "raman_active": true, "kinetic_energy": "O 100%", "motion": "stretches B–O symmetrically"}, {"frequency_cm-1": 1234, "symmetry": "Eg", "relative_intensity": null, "raman_active": true, "kinetic_energy": "B 74%, O 26%", "motion": "stretches B–O antisymmetrically"}, {"frequency_cm-1": 1234, "symmetry": "Eu (⊥ c)", "relative_intensity": 100, "raman_active": false, "kinetic_energy": "B 78%, O 22%", "motion": "stretches B–O antisymmetrically"}, {"frequency_cm-1": 1274, "symmetry": "Eu (⊥ c)", "relative_intensity": 42, "raman_active": false, "kinetic_energy": "B 74%, O 26%", "motion": "stretches B–O antisymmetrically"}, {"frequency_cm-1": 1275, "symmetry": "Eg", "relative_intensity": null, "raman_active": true, "kinetic_energy": "B 73%, O 26%", "motion": "stretches B–O antisymmetrically"}]}, "ground_state": {"method": "r²SCAN", "program": "dft", "energy_above_hull_meV_per_atom": 0, "magnetic_order": "none"}, "notes_on_the_results": {"notes": ["The Born charges, as means over directions and each element's atoms, are 2.40 for Ca, 2.00 for B and −1.87 for O.", "The remaining notes are on the crystal's structure and ground state.", "Learned potentials relaxed some other structures of this formula and put them higher, and DFT didn't calculate them, so one may still be lower."]}, "run_times": {"this_property": ["r²SCAN DFPT Γ-point phonons, permittivity and Born charges with their ground state (22 atoms, 50 k-points, 50-point k-mesh for the density and further k-points of its own for the field's response): 35 s on 16 vCPUs (AMD EPYC)."]}}